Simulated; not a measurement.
{"formula": "Cs2VW3O12", "space_group": "R-3m", "property": "Bader charges", "method": {"name": "r²SCAN+U (U = 1 eV on V and 3 eV on W), with Bader's analysis of the density", "program": "our DFT code", "known_error": "In our tests on over 100 crystals, our DFT code's and VASP's mean charges of an element differed by 0.01 e in the median, and by about 0.3 e at most, in perchlorates, where our DFT code's match a calculation with all the electrons."}, "notes": ["Sites are numbered by element in the order of the structure's list, and are given only where an element's atoms differ by 0.05 e or more.", "A Bader charge is not an oxidation state: in a salt it's usually smaller, and in an alloy it also counts how the atoms share the space.", "Our own script averages the atoms' charges, and gives any maximum of the density on a bond between two like atoms of a non-metal or metalloid to those atoms.", "The values leave out spin–orbit coupling.", "The remaining notes are on the crystal's structure and ground state.", "r²SCAN+U can choose the wrong magnetic order, or give one to a crystal that really has none.", "A U can give moments to a compound with one d electron that really has none, as it does the metal SrVO₃, and VO₂, whose ions really pair."], "caution": "The crystal's structure or ground state is in some doubt; see the notes after the results.", "values": {"mean_charges_e": {"Cs": 0.92, "V": 2.3, "W": 3.24, "O": -1.16}, "charges_of_unlike_sites_e": {"O1": -1.13, "O2": -1.18}, "mean_basin_volumes_Å3": {"Cs": 35.3, "V": 6.7, "W": 8.5, "O": 13.8}}, "structure": {"cell": {"a": 7.274, "c": 17.556}, "sites": [["Cs", "6c", 0, 0, 0.3705], ["V", "3a", 0, 0, 0], ["W", "9d", 0.5, 0, 0.5], ["O", "18h", 0.122, 0.878, 0.9349], ["O", "18h", 0.1234, 0.8766, 0.1894]], "relaxed_in": "r²SCAN+U (U = 1 eV on V and 3 eV on W)", "starting_structure": "a calculated one from the Alexandria database"}, "ground_state": {"method": "r²SCAN+U", "program": "our DFT code", "energy_above_hull_meV_per_atom": 9, "magnetic_order": "ferromagnetic", "kind_of_order_is_decided_in_this_method": false}, "notes_on_the_results": {"notes": ["The remaining notes are on the crystal's structure and ground state.", "The magnetic order is undecided, since the lowest states are too close to rank with confidence. The spins lie 7.2 Å or more apart and hardly couple, so they would be paramagnetic at all but the lowest temperatures.", "The gap depends on the order: in r²SCAN+U and on the same k-points, another state, with opposed spins and no net moment, has a gap that is 0.12 eV wider."]}, "run_times": {"this_property": ["Our DFT code, r²SCAN+U single point with Bader charges (18 atoms, 180 k-points, spin-polarised): 83 s on 16 vCPUs (Intel Xeon)."]}}